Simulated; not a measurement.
{"formula": "Li9NS3", "space_group": "Pm-3m", "property": "electronic permittivity and Born charges", "method": {"name": "HSE06 perturbation theory, with the ions held, on the structure from r²SCAN", "program": "dft", "known_error": "In our tests of HSE06 on 19 crystals without moments, the electronic permittivity was typically 2% from the measured one, and at worst 35% too low."}, "notes": ["The indices and the reflectance, at normal incidence, hold well below the gap and above the vibrations, and the polarisability is by Clausius and Mossotti's relation.", "Tensors have x along a and y in the plane of a and b, and a Born tensor is that of the atom at its site's listed position, with a row for each direction of the field. An element's sites are numbered in the structure's order.", "The structure's stability wasn't tested in HSE06.", "The remaining notes are on the crystal's structure and ground state.", "The gap in r²SCAN is typically 20 to 30% too narrow, by our tests."], "structure": {"cell": {"a": 5.484}, "sites": [["Li", "1a", 0, 0, 0], ["Li", "8g", 0.2835, 0.2835, 0.2835], ["N", "1b", 0.5, 0.5, 0.5], ["S", "3d", 0.5, 0, 0]], "relaxed_in": "r²SCAN", "starting_structure": "a calculated one from the Materials Project"}, "values": {"electronic_permittivity": 4.09, "refractive_index": 2.02, "principal_refractive_indices": [2.023, 2.023, 2.023], "birefringence": 0.0, "reflectance_below_the_gap": 0.114, "electronic_polarisability_Å3_per_formula_unit": 20.0, "electronic_permittivity_tensor": [[4.09, 0, 0], [0, 4.09, 0], [0, 0, 4.09]], "born_charges_e": [{"site": "Li1", "mean": 1.25}, {"site": "Li2", "mean": 0.91, "tensor": [[0.91, -0.01, -0.01], [-0.01, 0.91, -0.01], [-0.01, -0.01, 0.91]]}, {"site": "N", "mean": -2.41}, {"site": "S", "mean": -2.03, "tensor": [[-2.28, 0, 0], [0, -1.91, 0], [0, 0, -1.91]]}]}, "ground_state": {"method": "r²SCAN", "program": "dft", "energy_above_hull_meV_per_atom": 6, "magnetic_order": "none"}, "run_times": {"this_property": ["HSE06 single point (13 atoms, 32 k-points): 6 s on 16 vCPUs (Intel Xeon).", "HSE06 DFPT permittivity and Born charges with their ground state (13 atoms, 32 k-points, further k-points of its own for the field's response): 23 s on 16 vCPUs (Intel Xeon).", "Together these used 7.7 vCPU-minutes."]}}